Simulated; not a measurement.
{"property": "hyperfine couplings of a paramagnetic defect, as ESR and ENDOR would see them", "host": "wurtzite ZnO", "formula": "ZnO", "defect": "Sn on a site of Zn next to a vacancy of Zn", "symbol": "Sn_Zn–v_Zn", "charge": 1, "spin_S": "1/2", "method": "Every coupling is calculated by DFT, and not measured, in the plane-wave PAW program VASP 6.6.1 (a patched build), with the tensors as in Szász, Hornos, Marsman and Gali (Phys. Rev. B 88, 075202). Each is under its method's name: the screened hybrid HSE06; DD-PBE0, an unscreened hybrid with a share of 1/ε∞ = 0.229 of exact exchange (with ε∞ from r²SCAN in our DFT code); the meta-GGA r²SCAN; or the GGA PBEsol. With less exact exchange a trapped carrier tends to spread further. The cell has 140 sites, on r²SCAN's lattice from our DFT code, with the Γ point alone, a cutoff of 400 eV and the PAW files O, Sn_d_GW and Zn_GW. The starting structure and the spin came from an earlier search over sites, shapes and spins, in r²SCAN and HSE06 in our DFT code. HSE06 relaxed it at that spin, aiming at forces under 0.05 eV/Å. Each method was then made self-consistent at that one structure and spin, from HSE06's orbitals. To show the one k-point's error, which is probably smaller in the hybrids, PBEsol was also run on a 2×2×2 Monkhorst–Pack mesh. The contact term includes VASP's perturbative term for the core's polarisation at O, which VASP finds with a GGA's potential in every method. It leaves out the frozen core's polarisation at Sn and Zn. The calculation is scalar-relativistic, with no spin–orbit coupling, and so has no g shift and no orbital term. It has no vibrations either. Nuclear spins, moments and abundances are from EasySpin's table, after Stone (IAEA INDC(NDS)-0658 and 0650). For Zn the quadrupole moment is from Stone's later table (INDC(NDS)-0833).", "lab_check": "For nuclei other than transition-metal guests' own, the method passed its check against 73 measured couplings of 45 centres: HSE06's median error in a coupling's size was 7%, with 65 within 30%. DD-PBE0's was 7%, r²SCAN's 10% and PBEsol's 19%. HSE06's median error in 16 measured quadrupole couplings' sizes was 8%, and 58 of 71 centres had the point group of their source's model. Signs weren't checked, and many of the measured values were read from abstracts or from others' tables. Another 8 measured centres have no finished calculation.", "known_error": "In tests in HSE06 on a few centres, the largest coupling of the atom with the most spin changed by up to 7% in a cell twice as large (5 centres, in SiC, AlN, Si₃N₄ and HfO₂), by up to 3% with a higher cutoff and finer grids (9 centres), and by under 1% when relaxed further (10). In the first two of those tests, weaker couplings changed by up to 11% and 6%. All of those were at the Γ point. For five more centres in smaller cells of InGaZnO₄, In₂O₃ and ZnO, three of them at a mean-value point, the higher cutoff and finer grids changed none by over 4%. In narrower gaps the spin reaches further, and the errors are larger: for Se⁺ in Si, in PBEsol, 512 sites on a mesh changed the nearest Si's coupling by about 20%, and a weaker one by over a factor of two. Each PAW file was tested on a few small radicals or free ions, against all-electron X2C in PySCF in the same functional, with the coupling's operator by our own code. Each isotope below has VASP's error in a for the worst test with s-like spin, and for the worst with pure p or d spin, whose a comes from polarisation alone, where there was such a test. Those errors are percentages of the all-electron HSE06 value, and a positive one lies on the side away from zero. With p or d spin, much of r²SCAN's and PBEsol's difference from HSE06 in a is this error in the core's treatment, so b and the atoms' spins compare the functionals more fairly. The field gradients weren't tested in that way. Quadrupole couplings of B, Zn, Ga, Ge and In may be somewhat off. Searching 61 defects again, with three times the random moves, found a lower state at 7 of their 183 stable charges (4%).", "definitions": "Couplings are for H = S·A·I, with the state's whole spin S, and include the sign of the isotope's magnetic moment. The isotropic part a is the contact term. The axial part b is half of the dipolar principal value of largest size, so an axial tensor has a + 2b along its axis and a − b across it. At g = 2, 28.0 MHz splits a line by 1 mT. Vzz is the electric field gradient's principal value of largest size, and η is |Vxx − Vyy|/|Vzz|. In the methods other than HSE06, b and Vzz are from the principal values whose axes lie nearest to HSE06's. An atom's spin is the net spin, in electrons, of all the space that is nearer to it than to any other atom, so a vacancy's is shared among its neighbours. The parts by angular momentum are those within its PAW sphere, which misses much of a diffuse orbital and can take in some of a neighbour's. Places are in Å from the defect's middle. They and the axes are in the Cartesian frame of the primitive cell below. A small v is a vacancy.", "structure_in_HSE06": {"in_words": "One Sn lies 0.50 Å from a 4-fold site of Zn, with 5 O at 1.92 to 2.28 Å. A 4-fold site of Zn is empty, 2.77 Å from the Sn.", "atoms_as_element_x_y_z_spin": ["Sn -0.78 0.45 1.05 0.00", "O 0.90 -0.49 1.05 0.00", "O -2.51 -0.49 0.92 0.00", "O -0.83 2.43 0.92 0.00", "O -0.96 0.56 -1.21 0.00", "O 0.79 -2.43 -1.70 0.02", "O -0.85 0.49 3.20 0.00", "O 2.63 0.61 -1.74 0.86"]}, "spin_on_all_atoms_by_element": {"HSE06": {"O": 0.98, "Sn": 0.0, "Zn": 0.02}, "DD-PBE0": {"O": 0.98, "Sn": 0.0, "Zn": 0.02}, "r²SCAN": {"O": 0.92, "Sn": 0.0, "Zn": 0.08}, "PBEsol": {"O": 0.87, "Sn": 0.0, "Zn": 0.13}, "PBEsol on the mesh": {"O": 0.87, "Sn": 0.0, "Zn": 0.13}}, "isotopes": {"¹¹⁹Sn": {"I": "1/2", "γ/2π_MHz/T": -15.966, "natural_abundance_percent": 8.59, "tests_on_radicals": {"with s-like spin": {"all_electron_a_in_HSE06_MHz": -4108, "VASP's_error_percent": {"HSE06": -2, "r²SCAN": -3, "PBEsol": 4}}, "with pure p spin": {"all_electron_a_in_HSE06_MHz": -1134, "VASP's_error_percent": {"HSE06": -9, "r²SCAN": -22, "PBEsol": 8}}, "VASP's_error_in_b_in_HSE06_percent": 0}}, "¹⁷O": {"I": "5/2", "γ/2π_MHz/T": -5.774, "Q_barn": -0.0256, "natural_abundance_percent": 0.038, "tests_on_radicals": {"with s-like spin": {"all_electron_a_in_HSE06_MHz": -275, "VASP's_error_percent": {"HSE06": 3, "r²SCAN": 15, "PBEsol": 6}}, "with pure p spin": {"all_electron_a_in_HSE06_MHz": -58.8, "VASP's_error_percent": {"HSE06": 5, "r²SCAN": 69, "PBEsol": 19}}, "VASP's_error_in_b_in_HSE06_percent": 2}}, "⁶⁷Zn": {"I": "5/2", "γ/2π_MHz/T": 2.669, "Q_barn": 0.122, "natural_abundance_percent": 4.1, "tests_on_radicals": {"with s-like spin": {"all_electron_a_in_HSE06_MHz": 577, "VASP's_error_percent": {"HSE06": -2, "r²SCAN": -1, "PBEsol": 0}}, "VASP's_error_in_b_in_HSE06_percent": 3}}}, "about_the_shells": "No symmetry was imposed on the runs. The approximate point group has those of the crystal's operations that keep the nearby atoms within 0.07 Å (0.2 Å in a flexible network, if its bonds match), and the main spins and their couplings within 15%, in HSE06 or on a mesh if one was run. Spins and tensors are averaged over it, since the supercell and its k-point often have less symmetry than the defect. Where they split like nuclei by more than that, the group found is too low. A shell is the nuclei of one element that lie about as far from the defect's middle and whose principal values match within about 5% of the largest, by symmetry or by chance. Its values are their mean, and its place, neighbours and axis are those of one of them. Only the defect's own atoms, those with the most spin and the most strongly coupled are given, and none that lies nearly as close to the defect's image in the next cell. The values are for one frozen structure, whose spin can be gathered on fewer atoms than ESR finds. A real centre that hops or tunnels between like distortions shows their average, and one on another of the host's sites may differ.", "approximate_point_group": "C1", "shells": [{"nucleus": "¹¹⁹Sn", "count": 1, "role": "the defect's own", "place_Å": "-0.78 0.45 1.05", "from_the_nearest_atom_with_the_most_spin_Å": 4.41, "neighbours": "5 O at 1.92 to 2.28 Å", "spin_on_each_atom": {"HSE06": 0.0, "DD-PBE0": 0.0, "r²SCAN": 0.0, "PBEsol": 0.0, "PBEsol on the mesh": 0.0}, "isotropic_a_MHz": {"HSE06": 4.5, "DD-PBE0": 4.26, "r²SCAN": 6.46, "PBEsol": 6.5, "PBEsol on the mesh": 8.37}, "axial_b_MHz": {"HSE06": -0.31, "DD-PBE0": -0.3, "r²SCAN": -0.21, "PBEsol": -0.13, "PBEsol on the mesh": -0.16}, "principal_values_in_HSE06_MHz": [4.93, 4.68, 3.89], "axis_of_b_in_HSE06": "0.75 0.06 -0.66"}, {"nucleus": "¹⁷O", "count": 1, "role": "the one with the most spin in HSE06", "place_Å": "2.63 0.61 -1.74", "neighbours": "3 Zn at 2.00 to 2.01 Å", "spin_on_each_atom": {"HSE06": 0.864, "DD-PBE0": 0.849, "r²SCAN": 0.56, "PBEsol": 0.41, "PBEsol on the mesh": 0.432}, "spin_in_its_sphere_in_HSE06": {"s": 0.013, "p": 0.686}, "isotropic_a_MHz": {"HSE06": -54.8, "DD-PBE0": -52.1, "r²SCAN": -68.4, "PBEsol": -17.0, "PBEsol on the mesh": -17.6}, "core's_part_of_a_in_HSE06_MHz": 109, "axial_b_MHz": {"HSE06": -126, "DD-PBE0": -125, "r²SCAN": -82.7, "PBEsol": -58.5, "PBEsol on the mesh": -61.4}, "principal_values_in_HSE06_MHz": [-307, 71.6, 71.6], "axis_of_b_in_HSE06": "0.82 0.47 -0.32", "quadrupole_coupling_eQVzz/h_MHz": {"HSE06": -13.3, "DD-PBE0": -13.0, "r²SCAN": -6.7, "PBEsol": -3.21, "PBEsol on the mesh": -3.57}, "η_in_HSE06": 0.03}, {"nucleus": "⁶⁷Zn", "count": 1, "place_Å": "2.39 2.46 -1.02", "from_the_nearest_atom_with_the_most_spin_Å": 2.0, "neighbours": "4 O at 1.94 to 2.00 Å", "spin_on_each_atom": {"HSE06": 0.006, "DD-PBE0": 0.007, "r²SCAN": 0.013, "PBEsol": 0.015, "PBEsol on the mesh": 0.015}, "spin_in_its_sphere_in_HSE06": {"s": -0.005, "p": -0.006, "d": 0.017}, "isotropic_a_MHz": {"HSE06": -20.0, "DD-PBE0": -20.1, "r²SCAN": -20.4, "PBEsol": -14.5, "PBEsol on the mesh": -14.7}, "axial_b_MHz": {"HSE06": -1.9, "DD-PBE0": -2.0, "r²SCAN": -2.44, "PBEsol": -2.31, "PBEsol on the mesh": -2.33}, "principal_values_in_HSE06_MHz": [-23.8, -18.6, -17.7], "axis_of_b_in_HSE06": "0.46 -0.23 0.86", "quadrupole_coupling_eQVzz/h_MHz": {"HSE06": 13.0, "DD-PBE0": 12.9, "r²SCAN": 9.89, "PBEsol": 8.41, "PBEsol on the mesh": 8.6}, "η_in_HSE06": 0.25}, {"nucleus": "⁶⁷Zn", "count": 1, "place_Å": "4.10 -0.53 -1.00", "from_the_nearest_atom_with_the_most_spin_Å": 2.0, "neighbours": "4 O at 1.93 to 2.00 Å", "spin_on_each_atom": {"HSE06": 0.005, "DD-PBE0": 0.006, "r²SCAN": 0.011, "PBEsol": 0.014, "PBEsol on the mesh": 0.014}, "spin_in_its_sphere_in_HSE06": {"s": -0.005, "p": -0.006, "d": 0.016}, "isotropic_a_MHz": {"HSE06": -18.9, "DD-PBE0": -19.1, "r²SCAN": -19.2, "PBEsol": -13.9, "PBEsol on the mesh": -14.2}, "axial_b_MHz": {"HSE06": -1.75, "DD-PBE0": -1.84, "r²SCAN": -2.13, "PBEsol": -1.99, "PBEsol on the mesh": -1.99}, "principal_values_in_HSE06_MHz": [-22.5, -17.7, -16.7], "axis_of_b_in_HSE06": "0.03 0.52 0.85", "quadrupole_coupling_eQVzz/h_MHz": {"HSE06": 14.6, "DD-PBE0": 14.5, "r²SCAN": 11.7, "PBEsol": 10.3, "PBEsol on the mesh": 10.4}, "η_in_HSE06": 0.42}, {"nucleus": "⁶⁷Zn", "count": 1, "place_Å": "2.38 0.47 -3.73", "from_the_nearest_atom_with_the_most_spin_Å": 2.01, "neighbours": "4 O at 1.93 to 2.01 Å", "spin_on_each_atom": {"HSE06": 0.007, "DD-PBE0": 0.008, "r²SCAN": 0.014, "PBEsol": 0.017, "PBEsol on the mesh": 0.017}, "spin_in_its_sphere_in_HSE06": {"s": -0.004, "p": -0.006, "d": 0.018}, "isotropic_a_MHz": {"HSE06": -17.1, "DD-PBE0": -17.2, "r²SCAN": -17.5, "PBEsol": -12.9, "PBEsol on the mesh": -13.3}, "axial_b_MHz": {"HSE06": 2.09, "DD-PBE0": 2.19, "r²SCAN": 2.68, "PBEsol": 2.55, "PBEsol on the mesh": 2.58}, "principal_values_in_HSE06_MHz": [-19.7, -18.7, -13.0], "axis_of_b_in_HSE06": "0.64 0.36 0.68", "quadrupole_coupling_eQVzz/h_MHz": {"HSE06": 14.0, "DD-PBE0": 13.8, "r²SCAN": 9.05, "PBEsol": 6.99, "PBEsol on the mesh": 7.25}, "η_in_HSE06": 0.19}, {"nucleus": "¹⁷O", "count": 1, "place_Å": "5.62 0.49 -1.70", "from_the_nearest_atom_with_the_most_spin_Å": 3.0, "neighbours": "4 Zn at 1.96 to 1.99 Å", "spin_on_each_atom": {"HSE06": 0.033, "DD-PBE0": 0.035, "r²SCAN": 0.045, "PBEsol": 0.043, "PBEsol on the mesh": 0.045}, "spin_in_its_sphere_in_HSE06": {"s": 0.001, "p": 0.031}, "isotropic_a_MHz": {"HSE06": -4.67, "DD-PBE0": -4.41, "r²SCAN": -5.53, "PBEsol": -1.72, "PBEsol on the mesh": -2.39}, "core's_part_of_a_in_HSE06_MHz": 5.19, "axial_b_MHz": {"HSE06": -6.21, "DD-PBE0": -6.51, "r²SCAN": -8.04, "PBEsol": -7.29, "PBEsol on the mesh": -7.32}, "principal_values_in_HSE06_MHz": [-17.1, 1.57, 1.5], "axis_of_b_in_HSE06": "0.99 0.13 -0.06", "quadrupole_coupling_eQVzz/h_MHz": {"HSE06": -0.51, "DD-PBE0": -0.54, "r²SCAN": -0.68, "PBEsol": -0.69, "PBEsol on the mesh": -0.61}, "η_in_HSE06": 0.67}, {"nucleus": "¹⁷O", "count": 1, "place_Å": "4.03 3.28 -1.69", "from_the_nearest_atom_with_the_most_spin_Å": 3.02, "neighbours": "4 Zn at 1.95 to 1.99 Å", "spin_on_each_atom": {"HSE06": 0.032, "DD-PBE0": 0.034, "r²SCAN": 0.044, "PBEsol": 0.042, "PBEsol on the mesh": 0.042}, "spin_in_its_sphere_in_HSE06": {"s": 0.001, "p": 0.03}, "isotropic_a_MHz": {"HSE06": -4.19, "DD-PBE0": -3.91, "r²SCAN": -5.0, "PBEsol": -1.42, "PBEsol on the mesh": -1.83}, "core's_part_of_a_in_HSE06_MHz": 4.93, "axial_b_MHz": {"HSE06": -5.91, "DD-PBE0": -6.21, "r²SCAN": -7.8, "PBEsol": -7.16, "PBEsol on the mesh": -6.91}, "principal_values_in_HSE06_MHz": [-16.0, 1.76, 1.69], "axis_of_b_in_HSE06": "0.62 0.78 -0.06", "quadrupole_coupling_eQVzz/h_MHz": {"HSE06": -0.61, "DD-PBE0": -0.64, "r²SCAN": -0.68, "PBEsol": -0.57, "PBEsol on the mesh": -0.57}, "η_in_HSE06": 0.67}, {"nucleus": "⁶⁷Zn", "count": 1, "place_Å": "5.65 2.35 -1.04", "from_the_nearest_atom_with_the_most_spin_Å": 3.55, "neighbours": "4 O at 1.97 to 1.98 Å", "spin_on_each_atom": {"HSE06": -0.001, "DD-PBE0": -0.001, "r²SCAN": 0.002, "PBEsol": 0.003, "PBEsol on the mesh": 0.003}, "spin_in_its_sphere_in_HSE06": {"p": -0.001, "d": 0.001}, "isotropic_a_MHz": {"HSE06": -1.89, "DD-PBE0": -2.0, "r²SCAN": -3.98, "PBEsol": -3.64, "PBEsol on the mesh": -3.25}, "axial_b_MHz": {"HSE06": -0.11, "DD-PBE0": -0.12, "r²SCAN": -0.44, "PBEsol": -0.59, "PBEsol on the mesh": -0.52}, "principal_values_in_HSE06_MHz": [-2.1, -1.88, -1.7], "quadrupole_coupling_eQVzz/h_MHz": {"HSE06": -1.47, "DD-PBE0": -1.46, "r²SCAN": -0.86, "PBEsol": -0.57, "PBEsol on the mesh": -0.68}, "η_in_HSE06": 0.73}], "agreement_between_methods": {"about": "Each is against HSE06. The overlap is 1 − Σ|s − s′|/Σ(|s| + |s′|) over all atoms, and is 1 where their spins are the same. The counts and the mean are over the shells above that have a principal value of 5 MHz or more in HSE06, and the mean is of the changes' sizes, in the principal value whose axis lies nearest to that of HSE06's largest. DD-PBE0 has nearly HSE06's share of exact exchange in this host, so their agreement is little test.", "DD-PBE0": {"overlap_of_the_atoms'_spins": 0.99, "shells_with_the_same_sign_of_a": "6 of 6", "same_strongest_shell": true, "mean_change_in_the_largest_principal_value_percent": 2}, "r²SCAN": {"overlap_of_the_atoms'_spins": 0.7, "shells_with_the_same_sign_of_a": "6 of 6", "same_strongest_shell": true, "mean_change_in_the_largest_principal_value_percent": 15}, "PBEsol": {"overlap_of_the_atoms'_spins": 0.55, "shells_with_the_same_sign_of_a": "6 of 6", "same_strongest_shell": true, "mean_change_in_the_largest_principal_value_percent": 22}}, "host_crystal": {"space_group": "P6_3mc", "primitive_cell_Å": ["3.2354 0.0000 0.0000", "-1.6177 2.8020 0.0000", "0.0000 0.0000 5.2115"], "supercell_matrix": [[2, 4, -1], [1, -3, -1], [-4, -3, -1]], "nearest_image_Å": 12.4}, "run_times": ["a rough start in PBEsol or PBEsol+U, an HSE06 relaxation, and the couplings in HSE06 and then in the three other methods, and in PBEsol on a mesh, in VASP (139 atoms): 4,196 s on 32 vCPUs (AMD EPYC)."]}